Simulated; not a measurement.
{"formula": "Ba3In2Si3", "space_group": "Cmcm", "property": "optical response and colour of a metal", "method": {"name": "r²SCAN", "program": "dft", "known_error": "In our tests on 21 metals, its reflectance near 633 nm missed the measured one by 4 percentage points in the median, but by 19 to 28 in copper, TiN and AuAl₂, and in an earlier test by 38 in VN."}, "notes": ["The spectrum is that of independent particles, without local fields or spin–orbit coupling. The free electrons' damping isn't calculated, but taken as 0.1 eV. The transitions between bands are smeared by 0.1 eV, and their lifetimes, which would smooth peaks and dips, are left out.", "A reflectance is a flat surface's at normal incidence, and the colour is that of its mirror reflection in daylight. They and ε are means over polarisations. The film is free-standing and has that mean ε, and the sunlight is AM1.5G. The sphere is far smaller than the wavelength, and a value for a range is a mean over photon energy."], "caution": "Some of these results are doubtful; see the notes after them.", "structure": {"cell": {"a": 4.684, "b": 13.062, "c": 15.827}, "sites": [["Ba", "4c", 0, 0.1545, 0.25], ["Ba", "8f", 0, 0.4347, 0.1057], ["In", "8f", 0, 0.2613, 0.5934], ["Si", "4c", 0, 0.8475, 0.25], ["Si", "8f", 0, 0.1391, 0.0477]], "relaxed_in": "r²SCAN", "starting_structure": "a guess, made by putting other elements into a known structure and scaling its cell"}, "values": {"unscreened_plasma_energy_of_free_electrons_eV": null, "polarisation_of_plasmon_and_onset": "none, as they are those of the mean ε", "lowest_plasmon_eV": null, "interband_onset_eV": null, "reflectance_percent": {"450 nm": 52, "550 nm": 50, "633 nm": 48, "650 nm": 48}, "permittivity_at_633_nm": {"ε1": 13, "ε2": 20}, "interband_ε2": {"0.5 eV": 17, "0.75 eV": 12, "1 eV": 14, "1.25 eV": 14, "1.5 eV": 14, "2 eV": 20, "3 eV": 19, "5 eV": 5.2}, "colour_CIELAB": {"L*": 76, "a*": 0, "b*": -3, "C*": 3}, "sunlight_absorbed_by_an_opaque_piece_percent": 53, "daylight_through_a_10_nm_film_percent": 21, "width_of_hyperbolic_range_eV": 0.0, "absorption_of_a_small_sphere_in_water_um2_per_um3": {"400 to 700 nm": 10, "700 to 1350 nm": 3.6}, "mean_interband_ε2_from_800_to_2500_nm": 14}, "ground_state": {"method": "r²SCAN", "program": "dft", "energy_above_hull_meV_per_atom": 128, "magnetic_order": "none"}, "notes_on_the_results": {"notes": ["In this method it is a semimetal, whose few free carriers depend on how the Fermi level is smeared. Their plasma energy comes out about 1.4 eV (1.7 along a, 1.2 along b and 1.3 along c), which is too rough to count as a value, and the plasmon gets none either.", "Up to 8 eV, the mean ε₂ of the transitions between bands has a local peak of 20 at 2.7 eV. It is already over 1 at 0.3 eV, the lowest energy that is looked at, so no onset is given.", "At 633 nm, depending on the polarisation, it reflects 50% along a, 43% along b and 51% along c, a contrast of 8 points.", "The absorption of a small sphere of it in water has no strong, clear peak between 0.5 and 5 eV, but rises to 104 μm² per μm³ by 5 eV. The sphere's plasmon needs ε₁ near −3.5 and a small ε₂.", "From 2.74 eV to 3.34 eV, ε₁ is negative for one polarisation and positive for another. But to count as hyperbolic it has to be larger in size than ε₂ in both, and no such range is 0.05 eV wide. Within that stretch it comes nearest at 2.92 eV, where ε is −3.0 + 19i along a, 3.2 + 20i along b and −2.5 + 21i along c."]}, "run_times": {"this_property": ["r²SCAN single point with independent-particle optics (16 atoms, 180 k-points, 230 bands, k·p interpolation between the k-points): 66 s on 16 vCPUs (AMD EPYC)."]}}